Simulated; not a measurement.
{"formula": "Zn5TeSe4", "space_group": "I-4m2", "property": "surface energy and band edges", "of": {"face": "(0 0 1)", "terminations": ["half a plane of Zn, with Se at 1.39 Å, Zn at 2.78 Å, Se at 4.17 Å, Zn at 5.56 Å, Se at 6.94 Å, Zn at 8.33 Å and Se at 9.72 Å beneath it as cut", "half a plane of Zn, with Te at 1.61 Å beneath it as cut"]}, "method": {"name": "r²SCAN on a slab, with HSE06 for the band edges that are marked so", "program": "dft", "known_error": "In our tests on ten faces, ionisation energies were on average 0.4 eV off in HSE06 and 0.8 in r²SCAN, and up to 1.1 and 1.7 too low (MgO), and seven faces' affinities 0.3 and 0.4 eV off on average, and up to 0.9 and 1.2; the surface energy is untested."}, "notes": ["The cut leaves half of one plane on each side, and a face that ends in a whole plane can have very different values.", "The cut breaks 6.0 Zn–Se (2.47 Å) and 6.0 Zn–Te (2.60 Å) bonds per nm², for the two new faces together.", "The slab's two sides differ, so its energy and stress are their means, and any pair of numbers is in the order of the terminations.", "The slab is bare and stoichiometric. A learned potential (PET-OMat) chose its cut and starting positions, from which r²SCAN relaxed it, with its middle held. A reconstruction may have been missed.", "The remaining notes are on the crystal's structure and ground state.", "The gap in r²SCAN is typically 20 to 30% too narrow, by our tests.", "With spin–orbit coupling a gap in r²SCAN is usually too narrow, so it needn't be nearer the real one than the gap without."], "caution": "Some of these results are doubtful; see the notes after them.", "structure": {"cell": {"a": 4.078, "c": 28.681}, "sites": [["Zn", "2a", 0, 0, 0], ["Zn", "4e", 0, 0, 0.1937], ["Zn", "4e", 0, 0, 0.4033], ["Te", "2c", 0, 0.5, 0.25], ["Se", "4f", 0, 0.5, 0.0483], ["Se", "4f", 0, 0.5, 0.6451]], "relaxed_in": "r²SCAN", "starting_structure": "a calculated one from the Materials Project", "slab": {"atoms": 40, "thickness_A": 28.7, "surface_cell": {"a": 5.77, "b": 5.77, "gamma": 90.0}}}, "values": {"mean_surface_energy_J_per_m2": 0.54, "ionisation_energy_eV": [5.38, 5.2], "electron_affinity_eV": [3.81, 3.63], "ionisation_energy_hse06_eV": [5.66, 5.49], "electron_affinity_hse06_eV": [3.58, 3.42], "mean_tensile_surface_stress_averaged_over_directions_N_per_m": -0.3, "outer_atoms_move_out_from_slab_middle_A": [{"Zn": -1.2}, {"Zn": -1.37}]}, "ground_state": {"method": "r²SCAN", "program": "dft", "energy_above_hull_meV_per_atom": 15, "magnetic_order": "none"}, "notes_on_the_results": {"notes": ["Relaxing moves Zn atoms by up to 1.4 Å, so the values are of a face that has rearranged, and may no longer end as it was cut.", "The values leave out spin–orbit coupling, which takes the crystal's gap from 1.58 to 1.37 eV, and can move both band edges.", "Another cut of this face gives 0.57 J/m², as the mean of its two sides.", "Another cut of this face gives 0.57 J/m²."]}, "run_times": {"this_property": ["The learned potential PET-OMat, first guess at the structure, which DFT may not use (10 atoms): 7 s on 4 vCPUs (Intel Xeon).", "The learned potential PET-OMat, screening and relaxations of candidate slabs, 4 runs (at most 128 atoms): from 22 s (1 face) to 3.3 min (14 faces) on 16 vCPUs, summing to 5.3 min.", "r²SCAN relaxation in a fixed cell, 10 runs (cell with vacuum): from 9 s (20 atoms, 9 k-points, 3 steps) to 91 s (90 atoms, 3 k-points, 5 steps) on 16 vCPUs (AMD EPYC), summing to 6.1 min.", "r²SCAN single point, 17 runs: from 21 s (40 atoms, 16 k-points, cell with vacuum) to 4.0 min (50 atoms, 56 k-points, cell with vacuum) on 16 vCPUs (AMD EPYC), summing to 20 min.", "r²SCAN single point, 11 runs: from 12 s (10 atoms, 48 k-points) to 85 s (50 atoms, 3 k-points, cell with vacuum) on 4 vCPUs (AMD EPYC), summing to 5.8 min.", "r²SCAN single point with band energies, 5 runs (cell with vacuum): from 53 s (40 atoms, 16 k-points, bands at 28 k-points) to 3.5 min (90 atoms, 4 k-points, bands at 13 k-points) on 16 vCPUs (AMD EPYC), summing to 9.7 min.", "r²SCAN single point with band energies, 2 runs (10 atoms, bands at 1 k-point): 8 s (25 k-points) and 10 s (49 k-points) on 4 vCPUs (AMD EPYC).", "HSE06 single point (10 atoms, 49 k-points): 18 s on 16 vCPUs (AMD EPYC).", "HSE06 single point (60 atoms, 3 k-points, cell with vacuum): 87 min on 32 vCPUs (AMD EPYC).", "HSE06 single point, 4 runs (cell with vacuum): from 4.1 min (20 atoms, 9 k-points) to 35 min (50 atoms, 3 k-points) on 16 vCPUs (AMD EPYC), summing to 50 min.", "Together these used 71 vCPU-hours.", "These runs were for 7 cuts of its faces together."]}}